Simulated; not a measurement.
{"formula": "InGaF6", "space_group": "R-3", "property": "lattice thermal conductivity", "of": {"temperature_K": 600}, "method": {"name": "the phonons' Boltzmann equation with three-phonon, four-phonon and isotope scattering, and wave-like tunnelling between branches, on forces from r²SCAN", "program": "The DFT code, phono3py 4.13 and FourPhonon 1.3, with our own scripts for the force constants", "known_error": "In our test of r²SCAN near 300 K on 7 crystals with such strongly damped phonons, it was typically a factor of 1.4 from the measured value, and mostly too low."}, "notes": ["In and Ga are ordered here on sites with like surroundings, over which a real sample may mix them at random. The conductivity is the ordered model's. Scattering by disorder is left out, so the disordered alloy's may be several times lower, above all where it mixes unlike masses.", "The conductivity is a mean over directions, for the perfect lattice as it is at 0 K, whether or not that survives to this temperature.", "The force constants were fitted to the forces in 170 randomly displaced supercells, with Born charges found by perturbation theory with r²SCAN.", "The strongest bonds set the cubic forces' share, which says little of a loosely held atom.", "The carriers' medians are weighted by the heat that each mode carries, and that of the free path needn't be the product of the other two. These medians follow whichever modes still carry the heat, so more scattering can raise them.", "Branches are counted from the lowest at each wavevector.", "The phonons' mesh has 1,089 wavevectors, and a listed mode's share of the heat is that of all its equivalent wavevectors together. The modes nearest Γ also stand for the longer waves that the mesh misses, so their shares, and those of the lowest frequencies, depend on the mesh. The four-phonon rates are sampled at random, so the lifetime and share of a mode that is scattered mostly that way can be far off.", "Tunnelling between branches is in the conductivity, and is left out of the shares of the heat and of the medians.", "Wavevectors q are in the reciprocal axes of the conventional cell.", "The remaining notes are on the crystal's structure and ground state.", "The gap of a halide in r²SCAN is typically 25 to 35% too narrow, by our tests."], "caution": "Some of these results are doubtful; see the notes after them.", "values": {"conductivity_W_per_m_K": 3.2, "conductivity_by_axis_W_per_m_K": {"a": 2.9, "b": 2.9, "c": 3.9}, "isotopically_pure_conductivity_W_per_m_K": 3.2, "conductivity_in_100_nm_grains_W_per_m_K": 2.7, "conductivity_by_axis_within_one_100_nm_grain_W_per_m_K": {"a": 2.5, "b": 2.5, "c": 3.2}, "frequency_below_which_heat_is_carried_in_100_nm_grains_cm-1": {"50%": 63, "90%": 284}, "percent_of_heat_by_the_lowest_three_branches_in_100_nm_grains": 82, "lattice_thermal_diffusivity_mm2_per_s": 1.1, "isochoric_heat_capacity_MJ_per_m3_K": 3.03, "heat_carriers": {"median_free_path_nm": 10, "median_speed_km_per_s": 3.0, "median_lifetime_ps": 3.2, "percent_of_heat_capacity_that_carries_half_the_heat": 1.5}, "frequency_below_which_heat_is_carried_cm-1": {"50%": 56, "90%": 201}, "percent_of_heat_by_frequency_cm-1": {"0 to 50": 44, "50 to 100": 39, "100 to 150": 4, "150 to 200": 3, "200 to 250": 1, "250 to 300": 1, "300 to 350": 2, "350 to 400": 1, "over 400": 5}, "percent_of_heat_by_branch": {"1": 35, "2": 33, "3": 17, "4": 1, "5": 1, "6": 1, "7 to 24": 12}, "modes_that_carry_the_most_heat": [{"branch": 2, "at": "q = (1/11, 0, 0)", "equivalent_wavevectors": 6, "frequency_cm-1": 20, "speed_km_per_s": 4.3, "lifetime_ps": 23, "percent_of_heat": 5.4}, {"branch": 1, "at": "q = (1/11, 0, 0)", "equivalent_wavevectors": 6, "frequency_cm-1": 17, "speed_km_per_s": 3.7, "lifetime_ps": 29, "percent_of_heat": 5.2}, {"branch": 3, "at": "q = (1/11, 0, 0)", "equivalent_wavevectors": 6, "frequency_cm-1": 29, "speed_km_per_s": 5.0, "lifetime_ps": 9.7, "percent_of_heat": 3.1}, {"branch": 2, "at": "q = (0, 1/11, 1/3)", "equivalent_wavevectors": 6, "frequency_cm-1": 27, "speed_km_per_s": 3.6, "lifetime_ps": 18, "percent_of_heat": 3.0}, {"branch": 1, "at": "q = (0, 1/11, 1/3)", "equivalent_wavevectors": 6, "frequency_cm-1": 22, "speed_km_per_s": 2.5, "lifetime_ps": 20, "percent_of_heat": 1.6}, {"branch": 3, "at": "q = (1/11, 0, 1/3)", "equivalent_wavevectors": 6, "frequency_cm-1": 47, "speed_km_per_s": 4.5, "lifetime_ps": 4.7, "percent_of_heat": 1.3}, {"branch": 3, "at": "q = (0, 0, 1/3)", "equivalent_wavevectors": 2, "frequency_cm-1": 37, "speed_km_per_s": 4.4, "lifetime_ps": 11, "percent_of_heat": 1.3}, {"branch": 1, "at": "q = (1/11, 0, 1/3)", "equivalent_wavevectors": 6, "frequency_cm-1": 20, "speed_km_per_s": 1.9, "lifetime_ps": 26, "percent_of_heat": 1.2}], "heat_capacity_weighted_anharmonic_linewidth_percent_of_frequency": 6.4, "cubic_forces_at_classical_thermal_displacements_percent_of_harmonic": 26, "four_phonon_percent_of_heat_carrying_phonons_scattering": 19, "tunnelling_percent_of_conductivity": 15}, "structure": {"cell": {"a": 5.102, "c": 13.812}, "sites": [["In", "3a", 0, 0, 0], ["Ga", "3b", 0, 0, 0.5], ["F", "18f", 0.0191, 0.3793, 0.246]], "relaxed_in": "r²SCAN", "starting_structure": "a calculated one from the Alexandria database"}, "ground_state": {"method": "r²SCAN", "program": "dft", "energy_above_hull_meV_per_atom": 0, "magnetic_order": "none"}, "notes_on_the_results": {"notes": ["The conductivity would be 21% higher without four-phonon scattering, and 1% lower in the relaxation-time approximation.", "Our own correction for the longest sound waves, which phono3py's mesh samples poorly, gives 9% of the conductivity.", "The grains' walls are taken to scatter every phonon. The conductivity in grains includes 0.49 W/(m K) of tunnelling, which was calculated again with the walls' scattering added to the modes' widths. The values by axis within one grain include tunnelling.", "Tunnelling isn't calculated again for the mean values without four-phonon scattering and with one isotope of each element, but is held at 0.49 W/(m K).", "By the fitted force constants, the lowest optical mode at Γ is 134 cm⁻¹, with 100% of its kinetic energy on F; and the lowest mode of the waves that double the cell, at q = (0, 1/2, 1), is 58 cm⁻¹, with 45% of its kinetic energy on In, 28% on F and 27% on Ga. A mode can be low because its atoms are heavy, so these shares needn't show which atom is held most loosely.", "At 600 K its phonons are strongly damped. Heat then also shifts their frequencies, which is left out, and can change the value by a third or more.", "A separate calculation of its harmonic spectrum, by frozen waves, found no imaginary mode at its own wavevectors."]}, "run_times": {"this_property": ["Drawing of randomly displaced supercells: 1 s on 4 vCPUs (AMD EPYC).", "r²SCAN single point, 174 runs: from 8 s (24 atoms, 12 k-points) to 28 s (40 atoms, 12 k-points) on 4 vCPUs (AMD EPYC), summing to 46 min.", "r²SCAN DFPT permittivity and Born charges with their ground state (8 atoms, 98 k-points, further k-points of its own for the field's response): 8 s on 16 vCPUs (AMD EPYC).", "phono3py and FourPhonon, phonon Boltzmann transport with three-phonon scattering and randomly sampled four-phonon processes, after a fit of force constants to given forces (8 atoms, 1,089 three-phonon q-points): 3.8 min on 16 vCPUs (AMD EPYC).", "Together these used 4.1 vCPU-hours."]}}